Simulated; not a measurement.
{"title": "On fluorinated bixbyite Y₂O₃(111), with 3.1 F per nm², one Y atom takes 2 acac in exchange for the surface's halide", "sort": "ligand exchange", "process": "A model of a step in thermal atomic layer etching. Materials and reagents are varied systematically, so this pair needn't be a known or workable etch.", "surface": "fluorinated bixbyite Y₂O₃(111), with 3.1 F per nm². The reacting atom is one of the top Y atoms, chosen for its bonds to F. It starts with 3 O and 3 F as neighbours, of which no F is terminal.", "notation": "Each energy is that of its equation's right side less the left, so it's negative where energy is released. What isn't in square brackets is a gas. acac is acetylacetonate.", "series": [{"series": "On fluorides and fluorinated surfaces, a metal atom takes 2 acac in exchange for the surface's halide", "what_changes": "the surface", "here": "fluorinated bixbyite Y₂O₃(111), with 3.1 F per nm²"}, {"series": "On fluorinated bixbyite Y₂O₃(111), with 3.1 F per nm², one Y atom takes 2 of an anionic ligand in exchange for the surface's halide", "what_changes": "the ligand", "here": "acac"}, {"series": "On fluorinated bixbyite Y₂O₃(111), with 3.1 F per nm², one Y atom takes one acac after another", "what_changes": "their number", "here": 2}], "method": {"slab": "The slab was cut from the bulk crystal, with 3 trilayers, of which the lowest is held. Some of the top layer's O were each exchanged for two F, at places that were sought with the learned potential PET-MAD and ranked in r²SCAN+rVV10. Its back has the same ending, which is held too. For this record DFT relaxed all but the 43 held atoms of the slab's 126 (Y₄₈O₆₆F₁₂), in a periodic cell of 14.97 by 14.97 Å at 120° (1.94 nm²) that is 27.5 Å high.", "dft": "Plane-wave PAW DFT in our DFT code, with a cutoff of 570 eV (around which the plane waves fade out), the Γ point alone, Gaussian smearing of 0.02 eV and a dipole correction. Each gas is one molecule in a box, at the same cutoff. Structures were converged on r²SCAN+rVV10's own forces, to 0.03 eV/Å unless a doubt says otherwise, by our optimiser, in which a learned potential only chooses the next point. Each energy is then a single point with a search for lower electronic states, magnetic ones included. The values in HSE06-D3(BJ), rev-vdW-DF2, RPBE and ωB97M-V are such single points on r²SCAN+rVV10's structures, and not those methods' own minima or saddles. RPBE has no dispersion term, so can put a state that dispersion binds, as it does a large adsorbed molecule, far too high.", "search": "Each changed surface was searched with the potential PET-MAD-S 1.6, learned from r²SCAN without spin, with D3(BJ) added, in 144 to 528 relaxations from random starts, short hot dynamics, ligands placed anew and hops of anions. Only forms in which every ligand is whole and bonded to the reacting atom, and no other metal atom has moved by over 1.6 Å, were counted. Those counts include a deeper search, from new starts and with more moves of anions, for the surface with 2 acac on its Y atom and 2 F fewer and the surface without its Y atom and 3 F. The vacancy was also searched without the limit on moves, which found nothing over 0.1 eV below the given form. More starts were then made from these states' forms and their relatives' (with other ligands, or more or fewer, on this slab or a like one), and most were first relaxed and ranked with a second learned potential. Such a start led DFT to the given form of [the surface with 1 acac on its Y atom and 1 F fewer], [the surface with 2 acac on its Y atom and 2 F fewer] and [the surface without its Y atom and 3 F]. This record's counts and times leave out that ranking, and the starts that weren't kept. Molecules' shapes and spins were searched with the learned potential OrbMol-v2. DFT relaxed the lowest one or few of each, and its own lowest is given. A lower form may exist."}, "known_errors": ["This sort missed our check against the temperatures at which chlorosilanes and TiCl₄ begin to etch fluoride powders, which tests only an order. Over 17 cases, the energy of an atom's whole removal from one flat face in r²SCAN+rVV10 put 28 of 38 like pairs (74%) in the measured order, where the mark was 75% and chance gives 50%. Those cases rest on seven slabs, and no other ligand or sort of surface was tested.", "A search with twice the effort and another seed led DFT to a form of one of the changed surfaces over 0.1 eV lower in 11 of 46 repeated cases (by up to 1.33 eV). Those repeats were made without any deeper search. On halides, slabs with 1.5 to 2.1 times the atoms changed 12 cases' energies by 0.076 eV on average (2.1% of their mean size), and by at most 0.22. VASP, on the same structures and where it found the same total moments, changed 26 cases' energies by 0.035 eV on average (1.3% of their mean size), and by at most 0.18. A finer k-mesh changed 24 cases' energies by 0.007 eV on average (0.2% of their mean size), and by at most 0.08.", "With two or more ligands on the atom, one search alone can miss a far lower form. ", "Molecules and crystals passed our check of the changes between like cases, against measured or tabulated enthalpies, which include the vibrations that these energies lack. r²SCAN+rVV10's mean errors, with their shares of the enthalpies' mean size, were 0.17 eV (5%) for 19 sublimations of halides, 0.10 eV (9%) for 13 gaseous dimers and adducts, 0.31 eV (33%) for 9 gas reactions that each exchange two to four F for Cl (half of it from InF₃ alone) and 0.33 eV (35%) for 4 reactions that form gaseous acetylacetonates. In the first two groups its values mostly lie above the enthalpies. On r²SCAN+rVV10's structures the four shares were 4, 8, 50 and 52% in HSE06-D3(BJ); 11, 10, 39 and 46% in rev-vdW-DF2; 43, 42, 41 and 53% in RPBE; 4, 5, 35 and 24% in ωB97M-V.", "Energies are electronic ones, extrapolated to no smearing, with no zero-point, thermal or entropy terms and no spin–orbit coupling. They hold for this slab and coverage, and the slab's size wasn't varied for this case.", "These are differences between minima. No barrier was calculated, nor any decomposition of the ligands, and each gas is the one written molecule, though some would condense or form larger ones."], "values": [{"quantity": "energy to take up the last ligand from its acid", "definition": "[the surface with 1 acac on its Y atom and 1 F fewer] + Hacac → [the surface with 2 acac on its Y atom and 2 F fewer] + HF", "eV": {"r²SCAN+rVV10": 0.42, "HSE06-D3(BJ)": 0.31, "rev-vdW-DF2": 0.51, "RPBE": 1.41, "ωB97M-V": 0.32}, "agreement": "The 4 methods with dispersion agree on the sign, and span 0.20 eV, or 48% of r²SCAN+rVV10's value. RPBE, without dispersion, has the same sign as r²SCAN+rVV10."}, {"quantity": "energy for the atom to leave with its ligands", "definition": "[the surface with 2 acac on its Y atom and 2 F fewer] → [the surface without its Y atom and 3 F] + YF(acac)₂", "eV": {"r²SCAN+rVV10": 6.88, "HSE06-D3(BJ)": 6.94, "rev-vdW-DF2": 5.99, "RPBE": 2.87, "ωB97M-V": 7.22}, "agreement": "The 4 methods with dispersion agree on the sign, and span 1.23 eV, or 18% of r²SCAN+rVV10's value. RPBE, without dispersion, has the same sign as r²SCAN+rVV10."}, {"quantity": "energy for the atom to leave as its plain halide", "definition": "[the starting surface] → [the surface without its Y atom and 3 F] + YF₃", "eV": {"r²SCAN+rVV10": 8.57, "HSE06-D3(BJ)": 8.31, "rev-vdW-DF2": 7.67, "RPBE": 5.84, "ωB97M-V": 8.84}, "agreement": "The 4 methods with dispersion agree on the sign, and span 1.17 eV, or 14% of r²SCAN+rVV10's value. RPBE, without dispersion, has the same sign as r²SCAN+rVV10."}, {"quantity": "energy of the whole removal from this site", "definition": "[the starting surface] + 2 Hacac → [the surface without its Y atom and 3 F] + YF(acac)₂ + 2 HF", "eV": {"r²SCAN+rVV10": 7.35, "HSE06-D3(BJ)": 7.04, "rev-vdW-DF2": 6.62, "RPBE": 5.09, "ωB97M-V": 7.48}, "agreement": "The 4 methods with dispersion agree on the sign, and span 0.86 eV, or 12% of r²SCAN+rVV10's value. RPBE, without dispersion, has the same sign as r²SCAN+rVV10."}, {"quantity": "energy to take up the last ligand from another reagent", "definition": "[the surface with 1 acac on its Y atom and 1 F fewer] + Sn(acac)₂ → [the surface with 2 acac on its Y atom and 2 F fewer] + SnF(acac)", "eV": {"r²SCAN+rVV10": 0.19, "HSE06-D3(BJ)": 0.08, "rev-vdW-DF2": 0.24, "RPBE": 0.84, "ωB97M-V": 0.18}, "agreement": "The 4 methods with dispersion agree on the sign, and span 0.16 eV, or 84% of r²SCAN+rVV10's value. RPBE, without dispersion, has the same sign as r²SCAN+rVV10."}, {"quantity": "energy of the whole removal from this site by that reagent", "definition": "[the starting surface] + 2 Sn(acac)₂ → [the surface without its Y atom and 3 F] + YF(acac)₂ + 2 SnF(acac)", "eV": {"r²SCAN+rVV10": 6.9, "HSE06-D3(BJ)": 6.59, "rev-vdW-DF2": 6.1, "RPBE": 3.96, "ωB97M-V": 7.19}, "agreement": "The 4 methods with dispersion agree on the sign, and span 1.09 eV, or 16% of r²SCAN+rVV10's value. RPBE, without dispersion, has the same sign as r²SCAN+rVV10."}], "notes": ["With 1 acac, 1 of the surface's own F has gone to a new site, and that state's energy includes this, on which the methods can differ much.", "In the search for the surface with 2 acac on its Y atom and 2 F fewer, the learned potential met a form 0.56 eV below the given one, in which a ligand was no longer bonded to the reacting atom, and which DFT didn't calculate. That form was passed over, so the state may be metastable.", "With 2 acac, 1 of the surface's own F has gone to a new site, and that state's energy includes this, on which the methods can differ much."], "states": {"about": "All of these are r²SCAN+rVV10's, unless a key names another method. An atom's number is its place in the cell, and a bonded neighbour is any atom within about 1.3 times the sum of the covalent radii. A slab's gap and edges are those of the whole thin slab at its k-points, surface states and underside included, so they aren't the material's own. Where a molecule has no bound empty level, its LUMO is a state of its box. The dipole is the whole cell's, and is positive where its positive end is on top. Numbers differ from state to state. Positions are those of the reacting atom, its ligands and their bonded neighbours, or of the atoms around a vacancy, with the vacuum along +z.", "each": [{"state": "the starting surface", "formula": "Y₄₈O₆₆F₁₂", "bonded_neighbours_Å": {"Y102": "O86 2.19, O85 2.19, O84 2.19, F121 2.33, F123 2.33, F122 2.33"}, "bonds_that_tie_it_to_the_surface_Å": {"Y102": [2.19, 2.19, 2.19, 2.33, 2.33, 2.33]}, "bader_charges_e": {"Y102": 2.26}, "gap_eV": {"r²SCAN+rVV10": 4.25, "HSE06-D3(BJ)": 5.17}, "band_edges_from_the_vacuum_eV": {"r²SCAN+rVV10": {"highest_filled": -6.06, "lowest_empty": -1.8}, "HSE06-D3(BJ)": {"highest_filled": -6.75, "lowest_empty": -1.59}}, "dipole_e_Å": 0.07, "positions_Å": "O84 9.13 14.06 12.33; O85 7.61 10.98 12.33; O86 5.71 13.84 12.33; Y102 7.48 12.96 13.26; F121 7.43 14.99 14.40; F122 9.27 11.99 14.40; F123 5.75 11.90 14.40"}, {"state": "the surface with 1 acac on its Y atom and 1 F fewer", "formula": "Y₄₈C₅H₇O₆₈F₁₁", "other_starts_relaxed_by_dft_lie_higher_by_eV": [0.23, 0.28, 0.37, 0.38], "bonded_neighbours_Å": {"Y102": "O85 2.15, O84 2.17, O86 2.18, O132 2.54, F122 2.32, F121 2.33"}, "bonds_that_tie_it_to_the_surface_Å": {"Y102": [2.15, 2.17, 2.18, 2.32, 2.33]}, "ligands'_bonds_to_metal_atoms_Å": ["acac: O126–Y111 2.32, O132–Y101 2.66, O132–Y102 2.54, O132–Y111 2.50"], "rise_from_its_starting_place_Å": 0.0, "bader_charges_e": {"Y102": 2.23, "O126": -1.29, "O132": -1.33, "sum over the ligands": -0.83}, "gap_eV": {"r²SCAN+rVV10": 2.69, "HSE06-D3(BJ)": 3.74}, "dipole_e_Å": 0.56}, {"state": "the surface with 2 acac on its Y atom and 2 F fewer", "formula": "Y₄₈C₁₀H₁₄O₇₀F₁₀", "other_starts_relaxed_by_dft_lie_higher_by_eV": [0.03, 0.21, 0.23, 0.23, 0.24], "bonded_neighbours_Å": {"Y102": "O84 2.14, O86 2.16, O85 2.16, O139 2.47, O131 2.72, F121 2.33"}, "bonds_that_tie_it_to_the_surface_Å": {"Y102": [2.14, 2.16, 2.16, 2.33]}, "ligands'_bonds_to_metal_atoms_Å": ["acac: O125–Y109 2.35, O131–Y99 2.70, O131–Y102 2.72, O131–Y109 2.43", "acac: O139–Y100 2.62, O139–Y102 2.47, O139–Y110 2.67, O145–Y110 2.29"], "rise_from_its_starting_place_Å": 0.05, "bader_charges_e": {"Y102": 2.21, "O125": -1.29, "O131": -1.33, "O139": -1.34, "O145": -1.26, "sum over the ligands": -1.68}, "gap_eV": {"r²SCAN+rVV10": 2.61, "HSE06-D3(BJ)": 3.66}, "band_edges_from_the_vacuum_eV": {"r²SCAN+rVV10": {"highest_filled": -5.27, "lowest_empty": -2.66}, "HSE06-D3(BJ)": {"highest_filled": -5.95, "lowest_empty": -2.29}}, "dipole_e_Å": 0.91, "positions_Å": "O84 9.14 14.02 12.36; O85 7.56 11.03 12.43; O86 5.77 13.83 12.33; Y99 5.51 9.80 13.16; Y100 11.14 12.87 13.16; Y102 7.51 13.00 13.31; Y109 3.87 13.19 13.40; Y110 9.14 9.70 13.62; F121 7.43 15.04 14.43; O125 2.44 12.32 15.05; C126 2.69 11.60 16.06; C127 1.49 11.08 16.81; C128 3.98 11.24 16.52; C129 5.23 11.42 15.93; C130 6.42 10.87 16.64; O131 5.46 11.97 14.77; H132 1.76 10.59 17.74; H133 0.96 10.36 16.18; H134 0.80 11.90 17.01; H135 3.99 10.68 17.44; H136 7.18 11.65 16.73; H137 6.87 10.07 16.03; H138 6.19 10.48 17.62; O139 9.24 12.09 14.80; C140 9.61 12.34 16.04; C141 9.63 13.78 16.46; C142 9.97 11.38 16.96; C143 9.82 9.97 16.83; C144 10.38 9.08 17.90; O145 9.21 9.43 15.89; H146 9.86 13.89 17.52; H147 8.65 14.23 16.26; H148 10.37 14.32 15.86; H149 10.36 11.74 17.91; H150 10.67 9.61 18.80; H151 11.26 8.59 17.47; H152 9.66 8.29 18.14"}, {"state": "Hacac", "formula": "C₅H₈O₂", "bonded_neighbours_Å": {"H1": "O8 1.03"}, "bader_charges_e": {"H1": 0.65, "O8": -1.2}}, {"state": "HF", "formula": "HF", "bonded_neighbours_Å": {"H1": "F2 0.92"}, "bader_charges_e": {"H1": 0.72, "F2": -0.72}}, {"state": "the surface without its Y atom and 3 F", "formula": "Y₄₇O₆₆F₉", "other_starts_relaxed_by_dft_lie_higher_by_eV": [0.17, 0.38, 0.61], "bonded_neighbours_Å": {"O85": "Y109 2.07, Y61 2.15, Y99 2.30", "O84": "Y110 2.07, Y59 2.15, Y100 2.30", "O86": "Y108 2.07, Y60 2.15, Y101 2.31", "F121": "Y109 2.23, Y100 2.24", "F122": "Y108 2.23, Y99 2.24", "F120": "Y110 2.23, Y101 2.24", "Y110": "O84 2.07, O117 2.23, O88 2.24, O92 2.28, F120 2.23", "Y108": "O86 2.07, O119 2.23, O89 2.23, O90 2.28, F122 2.23"}, "gap_eV": {"r²SCAN+rVV10": 3.64, "HSE06-D3(BJ)": 4.48}, "dipole_e_Å": 0.29, "positions_Å": "O84 9.35 14.15 12.23; O85 7.58 10.74 12.23; O86 5.52 13.98 12.23; Y108 4.05 13.18 13.46; Y110 9.39 15.81 13.46; F120 7.50 15.48 14.60; F121 9.66 11.68 14.60; F122 5.29 11.71 14.60"}, {"state": "YF(acac)₂", "formula": "YC₁₀H₁₄O₄F", "bonded_neighbours_Å": {"Y1": "F2 2.00, O23 2.23, O3 2.23, O17 2.23, O9 2.23"}, "bader_charges_e": {"Y1": 2.31, "F2": -0.78, "O3": -1.28, "O9": -1.28, "O17": -1.28, "O23": -1.28}, "homo_lumo_gap_eV": {"r²SCAN+rVV10": 3.64, "HSE06-D3(BJ)": 4.45}, "positions_Å": "Y1 9.55 11.28 11.52; F2 8.89 12.74 12.71; O3 11.38 11.94 10.43; C4 11.64 12.30 9.24; C5 13.06 12.72 8.97; C6 10.70 12.34 8.20; C7 9.35 11.99 8.34; C8 8.43 12.10 7.16; O9 8.83 11.60 9.43; H10 13.23 13.00 7.93; H11 13.73 11.90 9.25; H12 13.31 13.56 9.62; H13 11.04 12.66 7.22; H14 7.63 12.80 7.40; H15 7.96 11.13 7.00; H16 8.94 12.42 6.26; O17 8.24 9.49 11.66; C18 8.34 8.34 12.21; C19 7.14 7.45 12.08; C20 9.47 7.89 12.91; C21 10.62 8.66 13.12; C22 11.76 8.09 13.91; O23 10.79 9.84 12.67; H24 7.29 6.48 12.54; H25 6.92 7.31 11.02; H26 6.28 7.94 12.53; H27 9.44 6.90 13.34; H28 12.67 8.11 13.31; H29 11.57 7.07 14.25; H30 11.94 8.73 14.78"}, {"state": "YF₃", "formula": "YF₃", "bonded_neighbours_Å": {"Y1": "F2 1.99, F4 1.99, F3 1.99"}, "bader_charges_e": {"Y1": 2.32, "F4": -0.77}}, {"state": "Sn(acac)₂", "formula": "SnC₁₀H₁₄O₄", "bonded_neighbours_Å": {"Sn1": "O8 2.15, O22 2.15, O2 2.26, O16 2.26"}, "bader_charges_e": {"Sn1": 1.45, "O22": -1.25}}, {"state": "SnF(acac)", "formula": "SnC₅H₇O₂F", "bonded_neighbours_Å": {"Sn1": "F2 1.96, O9 2.13, O3 2.13"}, "bader_charges_e": {"Sn1": 1.44, "F2": -0.76, "O9": -1.25}}]}, "run_times": ["r²SCAN+rVV10 relaxation in our DFT code, with the learned potential PET-MAD choosing the steps, 18 runs (122 to 152 atoms): 54 to 347 s each on 16 vCPUs (AMD EPYC, AMD EPYC 9755, Intel Xeon, Intel Xeon 6975P-C).", "r²SCAN+rVV10 single point in our DFT code, with a search for lower electronic states, 18 runs (122 to 152 atoms): 121 to 940 s each on 16 vCPUs (AMD EPYC, AMD EPYC 9755, Intel Xeon).", "search for low forms with the learned potential PET-MAD and D3(BJ), 7 runs (122 to 152 atoms): 1,302 to 5,441 s each on 16 vCPUs (AMD EPYC, Intel Xeon).", "search for low forms with the learned potential PET-MAD and D3(BJ) (126 atoms): 2,419 s on 32 vCPUs (AMD EPYC).", "rev-vdW-DF2 single point in our DFT code, with a search for lower electronic states, 4 runs (122 to 152 atoms): 57 to 209 s each on 16 vCPUs (AMD EPYC, AMD EPYC 9755).", "RPBE single point in our DFT code, with a search for lower electronic states, 4 runs (122 to 152 atoms): 89 to 137 s each on 16 vCPUs (AMD EPYC 9755, Intel Xeon).", "HSE06-D3(BJ) single point in our DFT code, with a search for lower electronic states (126 atoms): 28 s on one H200.", "ωB97M-V single point in our DFT code, with a search for lower electronic states (126 atoms): 46 s on one H200.", "HSE06-D3(BJ) single point in our DFT code, with a search for lower electronic states, 3 runs (122 to 152 atoms): 22 to 28 s each on one H100.", "ωB97M-V single point in our DFT code, with a search for lower electronic states, 3 runs (122 to 152 atoms): 58 to 91 s each on one H100.", "search for a molecule's low forms with the learned potential OrbMol-v2, 6 runs (2 to 30 atoms): 13 to 932 s each on 8 vCPUs (AMD EPYC, Intel Xeon).", "r²SCAN+rVV10 relaxation of a molecule in our DFT code, with the learned potential OrbMol-v2 choosing the steps, 6 runs (2 to 30 atoms): 12 to 823 s each on 16 vCPUs (AMD EPYC, Intel Xeon).", "r²SCAN+rVV10 single point of a molecule in our DFT code, with a search for lower electronic states, 4 runs (2 to 16 atoms): 32 to 53 s each on 8 vCPUs (AMD EPYC).", "rev-vdW-DF2 single point of a molecule in our DFT code, with a search for lower electronic states, 4 runs (2 to 16 atoms): 18 to 34 s each on 8 vCPUs (AMD EPYC).", "RPBE single point of a molecule in our DFT code, with a search for lower electronic states, 4 runs (2 to 16 atoms): 9 to 20 s each on 8 vCPUs (AMD EPYC).", "HSE06-D3(BJ) single point of a molecule in our DFT code, with a search for lower electronic states, 3 runs (15 to 29 atoms): 13 to 19 s each on one H200.", "ωB97M-V single point of a molecule in our DFT code, with a search for lower electronic states, 3 runs (15 to 29 atoms): 21 to 29 s each on one H200.", "HSE06-D3(BJ) single point of a molecule in our DFT code, with a search for lower electronic states, 2 runs (2 to 4 atoms): 19 to 25 s each on 8 vCPUs (AMD EPYC).", "ωB97M-V single point of a molecule in our DFT code, with a search for lower electronic states, 2 runs (2 to 4 atoms): 66 to 103 s each on 8 vCPUs (AMD EPYC).", "r²SCAN+rVV10 single point of a molecule in our DFT code, with a search for lower electronic states, 2 runs (29 to 30 atoms): 47 to 289 s each on 16 vCPUs (AMD EPYC, Intel Xeon).", "rev-vdW-DF2 single point of a molecule in our DFT code, with a search for lower electronic states, 2 runs (29 to 30 atoms): 32 to 73 s each on 16 vCPUs (AMD EPYC, Intel Xeon).", "RPBE single point of a molecule in our DFT code, with a search for lower electronic states, 2 runs (29 to 30 atoms): 17 to 41 s each on 16 vCPUs (AMD EPYC, Intel Xeon).", "HSE06-D3(BJ) single point of a molecule in our DFT code, with a search for lower electronic states (30 atoms): 361 s on 16 vCPUs (Intel Xeon).", "a run of our DFT code that needed more memory (30 atoms): 367 s on 16 vCPUs (Intel Xeon).", "ωB97M-V single point of a molecule in our DFT code, with a search for lower electronic states (30 atoms): 691 s on 32 vCPUs (AMD EPYC 9755)."]}